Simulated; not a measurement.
{"formula": "Sr2CuZn3Sn4", "space_group": "P-4m2", "property": "optical response and colour of a metal", "method": {"name": "r²SCAN", "program": "dft", "known_error": "In our tests on 21 metals, its reflectance near 633 nm missed the measured one by 4 percentage points in the median, but by 19 to 28 in copper, TiN and AuAl₂, and in an earlier test by 38 in VN."}, "notes": ["The spectrum is that of independent particles, without local fields or spin–orbit coupling. The free electrons' damping isn't calculated, but taken as 0.1 eV. The transitions between bands are smeared by 0.1 eV, and their lifetimes, which would smooth peaks and dips, are left out.", "A reflectance is a flat surface's at normal incidence, and the colour is that of its mirror reflection in daylight. They and ε are means over polarisations. The film is free-standing and has that mean ε, and the sunlight is AM1.5G. The sphere is far smaller than the wavelength, and a value for a range is a mean over photon energy. The dip is the lowest clear local minimum from 390 to 750 nm, and its place is only rough.", "The lowest plasmon is taken as the first energy at which ε₁ rises through zero with an ε₂ under 2, or under 5 if that zero is sharp. The strongest peak of energy loss can lie far higher. Over 8 eV ε₁ often grazes zero, so the plasmon can be many eV wide, and another zero could have counted. Its energy hasn't been tested against measurement."], "structure": {"cell": {"a": 4.587, "c": 11.3}, "sites": [["Sr", "2g", 0, 0.5, 0.2375], ["Cu", "1a", 0, 0, 0], ["Zn", "1b", 0.5, 0.5, 0], ["Zn", "2g", 0, 0.5, 0.6427], ["Sn", "1c", 0.5, 0.5, 0.5], ["Sn", "1d", 0, 0, 0.5], ["Sn", "2g", 0, 0.5, 0.8745]], "relaxed_in": "r²SCAN", "starting_structure": "a calculated one from the Alexandria database"}, "values": {"unscreened_plasma_energy_of_free_electrons_eV": 4.28, "least_unscreened_plasma_energy_over_polarisations_eV": 2.89, "polarisation_of_plasmon_and_onset": "across c", "lowest_plasmon_eV": 12.36, "interband_onset_eV": null, "reflectance_percent": {"450 nm": 56, "550 nm": 53, "633 nm": 48, "650 nm": 48}, "permittivity_at_633_nm": {"ε1": 6.0, "ε2": 20}, "dip_in_reflectance": {"wavelength_nm": 670, "reflectance_percent": 48}, "interband_ε2": {"0.5 eV": 64, "0.75 eV": 25, "1 eV": 17, "1.25 eV": 12, "1.5 eV": 14, "2 eV": 20, "3 eV": 18, "5 eV": 5.7}, "colour_CIELAB": {"L*": 77, "a*": -3, "b*": -4, "C*": 5}, "sunlight_absorbed_by_an_opaque_piece_percent": 41, "daylight_through_a_10_nm_film_percent": 20, "width_of_hyperbolic_range_eV": 0.24, "absorption_of_a_small_sphere_in_water_um2_per_um3": {"400 to 700 nm": 12, "700 to 1350 nm": 6.2}, "mean_interband_ε2_from_800_to_2500_nm": 21}, "ground_state": {"method": "r²SCAN", "program": "dft", "energy_above_hull_meV_per_atom": 28, "magnetic_order": "none"}, "notes_on_the_results": {"notes": ["The free electrons' plasma energy is 4.28 eV (4.8 across c and 2.9 along c). The plasmon is given for light polarised across c, where the crystal conducts best. That polarisation's ε₁ first rises through zero at 1.77 eV, but with an ε₂ of 12 that is too damped to count as a plasmon. The lowest zero that is sharp, or has little loss, is the plasmon at 12.36 eV.", "Up to 8 eV, the mean ε₂ of the transitions between bands has a local peak of 23 at 2.4 eV. For light polarised across c, the ε₂ of the transitions between bands is already over 1 at 0.3 eV, the lowest energy that is looked at, so no onset is given. A clear window, in which it stays under 1 just above the plasmon, is looked for only where the plasmon lies under 5 eV.", "At 633 nm, by axis, ε is 3.1 + 14i across c and 12 + 30i along c. Depending on the polarisation, it reflects 45% across c and 56% along c, a contrast of 12 points by the unrounded values.", "Between 0.5 and 5 eV, a small sphere of it in water absorbs with its most prominent peak at 1.68 eV, where its cross-section for each volume is 11 μm² per μm³ and ε is −2.3 + 12i for the polarisation that absorbs most. By 5 eV that cross-section has risen further, to 90. The sphere's plasmon needs ε₁ near −3.5 and a small ε₂.", "From 1.00 eV to 1.24 eV the crystal is hyperbolic: ε₁ is negative for one polarisation and positive for another, and in both larger in size than ε₂. The loss matters least at 1.04 eV, where ε is −29 + 22i across c and 8.3 + 5.9i along c. Its lower end is set by the positive ε₁, and just beyond it ε is 6.0 + 6.3i along c. Its upper end is set by the negative ε₁, and just beyond it ε is −16 + 16i across c."]}, "run_times": {"this_property": ["r²SCAN single point with independent-particle optics (10 atoms, 256 k-points, 128-point k-mesh for the optics, 143 bands, k·p interpolation between the k-points): 96 s on 4 vCPUs (AMD EPYC)."]}}